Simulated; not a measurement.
{"formula": "YVF5", "space_group": "C2/c", "property": "altermagnetism and spin splitting", "method": {"name": "r²SCAN+U (U = 1 eV on V)", "program": "dft", "known_error": "Its classing of a given order agreed with a second analysis for all 137 antiferromagnets in our tests, and r²SCAN overstated the largest splitting by 40% in the one metal that we set against photoemission (Yang et al., arXiv:2405.12575)."}, "notes": ["These values belong to the calculated collinear order, which may well not be the real one, and another order would have others.", "The remaining notes are on the crystal's structure and ground state.", "In our tests on five chlorides and bromides, the gap in r²SCAN with a U was up to 1.5 eV too narrow. We have tested no fluoride, whose gap may be several eV too narrow.", "r²SCAN+U can choose the wrong magnetic order, or give one to a crystal that really has none."], "caution": "Some of these results are doubtful; see the notes after them.", "values": {"is_altermagnet": true, "largest_spin_moment_within_a_sphere_μB": 2.24, "wave_type": "d", "mean_splitting_in_the_top_1_eV_of_filled_states_eV": 0.009, "mean_splitting_in_the_bottom_1_eV_of_empty_states_eV": 0.039, "largest_splitting_in_those_filled_states_eV": 0.051, "is_clearly_below_other_sorts_of_order": false, "best_other_order_less_best_altermagnet_meV_per_magnetic_atom": 0.0}, "structure": {"cell": {"a": 9.117, "b": 6.698, "c": 7.598, "beta": 114.3}, "sites": [["Y", "4e", 0, 0.45, 0.25], ["V", "4a", 0, 0, 0], ["F", "4e", 0, 0.1168, 0.25], ["F", "8f", 0.0082, 0.314, 0.9648], ["F", "8f", 0.245, 0.0271, 0.627]], "relaxed_in": "r²SCAN+U (U = 1 eV on V)", "starting_structure": "a calculated one from the Alexandria database"}, "ground_state": {"method": "r²SCAN+U", "program": "dft", "energy_above_hull_meV_per_atom": 69, "magnetic_order": "antiferromagnetic", "kind_of_order_is_decided_in_this_method": false}, "notes_on_the_results": {"notes": ["In the calculated order, spins are opposed in all of the V–V pairs at 3.80 Å. The real crystal's pattern can be another.", "It is an altermagnet, of d-wave type. No translation or inversion takes one spin's atoms to the other's, but a twofold rotation does. So the two spins' bands are split, with a sign that changes across two surfaces through Γ. Of the orders that were searched, the best that isn't an altermagnet lies within 0.5 meV per V of it, which is too close to rank. That compares the best order of each sort on the structure and k-points of the search's rougher runs, and so leaves out what each gains by relaxing. The two oppose about the same shares of the near pairs of spins, so a list of orders by those shares may show them as one. An order that alternates from cell to cell is no altermagnet. For each of the 5 distinct ways to double the cell, the one that is most like this order was also run, with no atom moved from this order's own relaxed structure. The lowest of those, which alternates across the (100) planes, lies within 0.5 meV per V of it, which is too close to rank. The energy that is given for the best other order counts the lowest of the doubled cells too.", "The splittings leave out spin–orbit coupling, and are between each band and the same band of the other spin at its k-point. A mean splitting is over a mesh of 1,009 k-points that is skewed to keep off the planes where symmetry allows no splitting. The largest splitting found in the top 1 eV of the filled states is 0.051 eV, between −0.13 and −0.08 eV from the valence top, at the zone-boundary point k = (0.5, 0.5, −0.5). Bands are paired in order of energy, which understates a splitting where they cross. Here k is in the reciprocal axes of the conventional cell.", "The remaining notes are on the crystal's structure and ground state.", "The magnetic order is undecided, since the lowest states are too close to rank with confidence.", "The gap depends on the order: in r²SCAN+U and on the same k-points, another state, with a net moment of 3.0 μB per formula unit, has a gap that is 0.31 eV narrower."]}, "run_times": {"this_property": ["r²SCAN+U single point with band energies (14 atoms, 192 k-points, bands at 504 k-points, spin-polarised): 31 s on 16 vCPUs (AMD EPYC).", "r²SCAN+U single point, 6 runs (spin-polarised): from 11 s to 40 s (both of those: 28 atoms, 60 k-points) on 16 vCPUs (AMD EPYC), summing to 2.4 min.", "Together these used 47 vCPU-minutes."]}}